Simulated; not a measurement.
{"material": "amorphous Ti₀.₉Hf₀.₁O₁.₂₂N₀.₅₂ on GaN", "family": "amorphous insulators on GaN and silicon carbide", "design": {"channel": "GaN", "host": "Ti", "guest": "Hf", "share": 0.1, "nitrogen": 0.3}, "what": "one periodic stack of amorphous Ti₀.₉Hf₀.₁O₁.₂₂N₀.₅₂ and GaN(0001), with two interfaces", "formula": "Ga120Hf4Ti37H18N144O55", "method": "Quenched from the melt with the learned potential PET-MAD, and partly relaxed in r²SCAN with the channel's inner planes held. The barriers use this stack's line-up, HSE06 edges for the channel, and dielectric-dependent PBE0 edges for the vibrating glass. The channel is two mirrored halves, whose backs are capped with hydrogen and face each other across a gap.", "check_against_measurements": {"summary": "Barriers for holes were compared with 18 photoemission values from three groups, mostly of simple oxides on GaN. A change of insulator within one group's values was 0.63 eV off, against 1.03 eV for predicting no change, but among the metal oxides alone it was hardly better than predicting no change. Barriers for electrons failed the same check (1.6 eV off, no better than no change), and oxynitrides, the interface's own dipole and the other properties are unchecked.", "properties": {"barrier for holes": {"bar": "missed, with an error in a change of 0.63 eV, where 0.5 was allowed and predicting no change gives 1.03", "least_change_taken_as_resolved": "0.65 eV"}}, "failed": {"barrier for electrons": "an error in a change of 1.63 eV, against a bar of 0.50 and 1.60 for predicting no change"}}, "known_limit": "Against 12 measured cases on GaN and SiC, ten of this method's conduction edges were within about 0.8 eV, as often high as low. MgO's was about 3 eV too low, and that of an oxide of Al and Ti 1.5 eV too high. So a change in the barrier for electrons between insulators was no better than predicting none.", "caveats": ["By our own rule, a cell is partly crystallised if its cations' strongest Bragg peak is over half a perfect crystal's. Glassy ones have 0.15 to 0.4 of it, and some lie between.", "The hybrid's gaps of these glasses can miss those of real films by about 2 eV either way. Silica's is 9.9 eV against a measured 8.9 (Afanas'ev and Stesmans, 2000), and MgO's barriers on GaN are 2.3 eV for holes and 0.1 for electrons, against a measured 1.2 and 2.8 (Supardan and colleagues, 2019)."], "against_photoemission": "This very pair wasn't compared. In the check's TiO₂ on GaN, the insulator's conduction edge over the channel's valence edge is 0.53 eV above one group's measured value, and the barrier for holes is 0.34 eV above one group's measured value. Nitrogen moves the valence edge, and this design may miss by another amount.", "quench_ps": 13.8, "partly_crystallised": false, "strongest_bragg_peak_of_the_cations": 0.344, "barriers_ev": {"electrons": -0.146, "holes": 0.207}, "r2scan_gap_at_one_k_point_ev": 1.986, "largest_force_left_ev_angstrom": 0.114, "structure_from_learned_potential": {"lattice_angstrom": [[9.567, 5.524, 0.0], [-9.567, 5.524, 0.0], [0.0, 0.0, 43.915]], "sites_fractional": [["Ga", 0.9987, 0.4988, 0.638], ["Ga", 0.1634, 0.8277, 0.6396], ["Ga", 0.9979, 0.9991, 0.6378], ["Ga", 0.1678, 0.3331, 0.6368], ["Ga", 0.3314, 0.6664, 0.6405], ["Ga", 0.3303, 0.1655, 0.6377], ["Ga", 0.4977, 0.4992, 0.639], ["Ga", 0.6639, 0.8331, 0.6403], ["Ga", 0.4992, 0.0097, 0.6421], ["Ga", 0.6658, 0.3341, 0.6378], ["Ga", 0.8324, 0.6643, 0.6399], ["Ga", 0.8318, 0.1665, 0.6364], ["N", 0.1661, 0.6639, 0.6238], ["N", 0.329, 0.9971, 0.6254], ["N", 0.1631, 0.1646, 0.6233], ["N", 0.3331, 0.5029, 0.624], ["N", 0.498, 0.8383, 0.6273], ["N", 0.4989, 0.3331, 0.624], ["N", 0.6657, 0.6674, 0.6258], ["N", 0.8289, 0.997, 0.6238], ["N", 0.6655, 0.1671, 0.624], ["N", 0.8329, 0.4997, 0.6234], ["N", 0.9986, 0.8317, 0.6252], ["N", 0.9999, 0.3326, 0.6236], ["Ga", 0.167, 0.6663, 0.5798], ["Ga", 0.3329, 0.9991, 0.5804], ["Ga", 0.1661, 0.1662, 0.5792], ["Ga", 0.3336, 0.5011, 0.5797], ["Ga", 0.4996, 0.8344, 0.5811], ["Ga", 0.5001, 0.3336, 0.5796], ["Ga", 0.6669, 0.6669, 0.5805], ["Ga", 0.8325, 0.9991, 0.5795], ["Ga", 0.6659, 0.1664, 0.5797], ["Ga", 0.8335, 0.5001, 0.5795], ["Ga", 0.0, 0.8326, 0.5802], ["Ga", 0.0002, 0.3336, 0.5793], ["N", 0.0, 0.5, 0.5652], ["N", 0.1667, 0.8333, 0.5652], ["N", 0.0, 0.0, 0.5652], ["N", 0.1667, 0.3333, 0.5652], ["N", 0.3333, 0.6667, 0.5652], ["N", 0.3333, 0.1667, 0.5652], ["N", 0.5, 0.5, 0.5652], ["N", 0.6667, 0.8333, 0.5652], ["N", 0.5, 0.0, 0.5652], ["N", 0.6667, 0.3333, 0.5652], ["N", 0.8333, 0.6667, 0.5652], ["N", 0.8333, 0.1667, 0.5652], ["Ga", 0.0, 0.5, 0.5206], ["Ga", 0.1667, 0.8333, 0.5206], ["Ga", 0.0, 0.0, 0.5206], ["Ga", 0.1667, 0.3333, 0.5206], ["Ga", 0.3333, 0.6667, 0.5206], ["Ga", 0.3333, 0.1667, 0.5206], ["Ga", 0.5, 0.5, 0.5206], ["Ga", 0.6667, 0.8333, 0.5206], ["Ga", 0.5, 0.0, 0.5206], ["Ga", 0.6667, 0.3333, 0.5206], ["Ga", 0.8333, 0.6667, 0.5206], ["Ga", 0.8333, 0.1667, 0.5206], ["N", 0.1667, 0.6667, 0.506], ["N", 0.3333, 1.0, 0.506], ["N", 0.1667, 0.1667, 0.506], ["N", 0.3333, 0.5, 0.506], ["N", 0.5, 0.8333, 0.506], ["N", 0.5, 0.3333, 0.506], ["N", 0.6667, 0.6667, 0.506], ["N", 0.8333, 1.0, 0.506], ["N", 0.6667, 0.1667, 0.506], ["N", 0.8333, 0.5, 0.506], ["N", 0.0, 0.8333, 0.506], ["N", 1.0, 0.3333, 0.506], ["Ga", 0.1667, 0.6667, 0.4615], ["Ga", 0.3333, 1.0, 0.4615], ["Ga", 0.1667, 0.1667, 0.4615], ["Ga", 0.3333, 0.5, 0.4615], ["Ga", 0.5, 0.8333, 0.4615], ["Ga", 0.5, 0.3333, 0.4615], ["Ga", 0.6667, 0.6667, 0.4615], ["Ga", 0.8333, 1.0, 0.4615], ["Ga", 0.6667, 0.1667, 0.4615], ["Ga", 0.8333, 0.5, 0.4615], ["Ga", 0.0, 0.8333, 0.4615], ["Ga", 1.0, 0.3333, 0.4615], ["N", 0.0, 0.5, 0.4469], ["N", 0.1667, 0.8333, 0.4469], ["N", 0.0, 0.0, 0.4469], ["N", 0.1667, 0.3333, 0.4469], ["N", 0.3333, 0.6667, 0.4469], ["N", 0.3333, 0.1667, 0.4469], ["N", 0.5, 0.5, 0.4469], ["N", 0.6667, 0.8333, 0.4469], ["N", 0.5, 0.0, 0.4469], ["N", 0.6667, 0.3333, 0.4469], ["N", 0.8333, 0.6667, 0.4469], ["N", 0.8333, 0.1667, 0.4469], ["Ga", 0.0, 0.5, 0.4023], ["Ga", 0.1667, 0.8333, 0.4023], ["Ga", 0.0, 0.0, 0.4023], ["Ga", 0.1667, 0.3333, 0.4023], ["Ga", 0.3333, 0.6667, 0.4023], ["Ga", 0.3333, 0.1667, 0.4023], ["Ga", 0.5, 0.5, 0.4023], ["Ga", 0.6667, 0.8333, 0.4023], ["Ga", 0.5, 0.0, 0.4023], ["Ga", 0.6667, 0.3333, 0.4023], ["Ga", 0.8333, 0.6667, 0.4023], ["Ga", 0.8333, 0.1667, 0.4023], ["N", 0.1667, 0.6667, 0.3878], ["N", 0.3333, 1.0, 0.3878], ["N", 0.1667, 0.1667, 0.3878], ["N", 0.3333, 0.5, 0.3878], ["N", 0.5, 0.8333, 0.3878], ["N", 0.5, 0.3333, 0.3878], ["N", 0.6667, 0.6667, 0.3878], ["N", 0.8333, 1.0, 0.3878], ["N", 0.6667, 0.1667, 0.3878], ["N", 0.8333, 0.5, 0.3878], ["N", 0.0, 0.8333, 0.3878], ["N", 1.0, 0.3333, 0.3878], ["H", 0.3333, 1.0, 0.3645], ["H", 0.1667, 0.1667, 0.3645], ["H", 0.3333, 0.5, 0.3645], ["H", 0.5, 0.8333, 0.3645], ["H", 0.6667, 0.6667, 0.3645], ["H", 0.6667, 0.1667, 0.3645], ["H", 0.8333, 0.5, 0.3645], ["H", 0.0, 0.8333, 0.3645], ["H", 1.0, 0.3333, 0.3645], ["Ga", 0.0018, 0.5, 0.9988], ["Ga", 0.1644, 0.8325, 0.999], ["Ga", 0.9992, 0.0015, 0.9998], ["Ga", 0.1663, 0.3326, 0.001], ["Ga", 0.3323, 0.6652, 0.0009], ["Ga", 0.3314, 0.166, 0.9998], ["Ga", 0.5004, 0.4994, 0.0015], ["Ga", 0.6654, 0.8298, 0.0019], ["Ga", 0.4995, 0.9997, 0.9983], ["Ga", 0.6686, 0.3333, 0.9997], ["Ga", 0.8339, 0.664, 0.0018], ["Ga", 0.835, 0.1692, 0.9983], ["N", 0.1661, 0.6675, 0.0146], ["N", 0.3326, 0.9992, 0.0134], ["N", 0.1657, 0.1665, 0.0151], ["N", 0.3329, 0.4987, 0.0153], ["N", 0.4989, 0.8333, 0.0142], ["N", 0.4999, 0.3313, 0.0141], ["N", 0.6674, 0.6645, 0.0158], ["N", 0.8317, 0.0009, 0.0146], ["N", 0.6664, 0.1648, 0.0136], ["N", 0.836, 0.4989, 0.0153], ["N", 0.9992, 0.8342, 0.0147], ["N", 0.0003, 0.3337, 0.0147], ["Ga", 0.166, 0.6666, 0.0588], ["Ga", 0.3332, 0.9996, 0.0584], ["Ga", 0.1665, 0.1666, 0.0592], ["Ga", 0.3331, 0.4998, 0.0595], ["Ga", 0.4997, 0.8338, 0.0589], ["Ga", 0.5002, 0.3328, 0.0588], ["Ga", 0.6671, 0.6664, 0.0598], ["Ga", 0.8338, 0.0009, 0.0589], ["Ga", 0.6669, 0.1662, 0.0583], ["Ga", 0.8341, 0.4996, 0.0592], ["Ga", 0.0003, 0.8338, 0.059], ["Ga", 0.9997, 0.3334, 0.0589], ["N", 0.0, 0.5, 0.0737], ["N", 0.1667, 0.8333, 0.0737], ["N", 0.0, 0.0, 0.0737], ["N", 0.1667, 0.3333, 0.0737], ["N", 0.3333, 0.6667, 0.0737], ["N", 0.3333, 0.1667, 0.0737], ["N", 0.5, 0.5, 0.0737], ["N", 0.6667, 0.8333, 0.0737], ["N", 0.5, 0.0, 0.0737], ["N", 0.6667, 0.3333, 0.0737], ["N", 0.8333, 0.6667, 0.0737], ["N", 0.8333, 0.1667, 0.0737], ["Ga", 0.0, 0.5, 0.1183], ["Ga", 0.1667, 0.8333, 0.1183], ["Ga", 0.0, 0.0, 0.1183], ["Ga", 0.1667, 0.3333, 0.1183], ["Ga", 0.3333, 0.6667, 0.1183], ["Ga", 0.3333, 0.1667, 0.1183], ["Ga", 0.5, 0.5, 0.1183], ["Ga", 0.6667, 0.8333, 0.1183], ["Ga", 0.5, 0.0, 0.1183], ["Ga", 0.6667, 0.3333, 0.1183], ["Ga", 0.8333, 0.6667, 0.1183], ["Ga", 0.8333, 0.1667, 0.1183], ["N", 0.1667, 0.6667, 0.1329], ["N", 0.3333, 1.0, 0.1329], ["N", 0.1667, 0.1667, 0.1329], ["N", 0.3333, 0.5, 0.1329], ["N", 0.5, 0.8333, 0.1329], ["N", 0.5, 0.3333, 0.1329], ["N", 0.6667, 0.6667, 0.1329], ["N", 0.8333, 1.0, 0.1329], ["N", 0.6667, 0.1667, 0.1329], ["N", 0.8333, 0.5, 0.1329], ["N", 0.0, 0.8333, 0.1329], ["N", 1.0, 0.3333, 0.1329], ["Ga", 0.1667, 0.6667, 0.1774], ["Ga", 0.3333, 1.0, 0.1774], ["Ga", 0.1667, 0.1667, 0.1774], ["Ga", 0.3333, 0.5, 0.1774], ["Ga", 0.5, 0.8333, 0.1774], ["Ga", 0.5, 0.3333, 0.1774], ["Ga", 0.6667, 0.6667, 0.1774], ["Ga", 0.8333, 1.0, 0.1774], ["Ga", 0.6667, 0.1667, 0.1774], ["Ga", 0.8333, 0.5, 0.1774], ["Ga", 0.0, 0.8333, 0.1774], ["Ga", 1.0, 0.3333, 0.1774], ["N", 0.0, 0.5, 0.192], ["N", 0.1667, 0.8333, 0.192], ["N", 0.0, 0.0, 0.192], ["N", 0.1667, 0.3333, 0.192], ["N", 0.3333, 0.6667, 0.192], ["N", 0.3333, 0.1667, 0.192], ["N", 0.5, 0.5, 0.192], ["N", 0.6667, 0.8333, 0.192], ["N", 0.5, 0.0, 0.192], ["N", 0.6667, 0.3333, 0.192], ["N", 0.8333, 0.6667, 0.192], ["N", 0.8333, 0.1667, 0.192], ["Ga", 0.0, 0.5, 0.2366], ["Ga", 0.1667, 0.8333, 0.2366], ["Ga", 0.0, 0.0, 0.2366], ["Ga", 0.1667, 0.3333, 0.2366], ["Ga", 0.3333, 0.6667, 0.2366], ["Ga", 0.3333, 0.1667, 0.2366], ["Ga", 0.5, 0.5, 0.2366], ["Ga", 0.6667, 0.8333, 0.2366], ["Ga", 0.5, 0.0, 0.2366], ["Ga", 0.6667, 0.3333, 0.2366], ["Ga", 0.8333, 0.6667, 0.2366], ["Ga", 0.8333, 0.1667, 0.2366], ["N", 0.1667, 0.6667, 0.2511], ["N", 0.3333, 1.0, 0.2511], ["N", 0.1667, 0.1667, 0.2511], ["N", 0.3333, 0.5, 0.2511], ["N", 0.5, 0.8333, 0.2511], ["N", 0.5, 0.3333, 0.2511], ["N", 0.6667, 0.6667, 0.2511], ["N", 0.8333, 1.0, 0.2511], ["N", 0.6667, 0.1667, 0.2511], ["N", 0.8333, 0.5, 0.2511], ["N", 0.0, 0.8333, 0.2511], ["N", 1.0, 0.3333, 0.2511], ["H", 0.3333, 1.0, 0.2744], ["H", 0.1667, 0.1667, 0.2744], ["H", 0.3333, 0.5, 0.2744], ["H", 0.5, 0.8333, 0.2744], ["H", 0.6667, 0.6667, 0.2744], ["H", 0.6667, 0.1667, 0.2744], ["H", 0.8333, 0.5, 0.2744], ["H", 0.0, 0.8333, 0.2744], ["H", 1.0, 0.3333, 0.2744], ["O", 0.6934, 0.3541, 0.9589], ["Ti", 0.4217, 0.9188, 0.7494], ["Ti", 0.9841, 0.5561, 0.869], ["Ti", 0.3717, 0.4005, 0.8149], ["Ti", 0.8507, 0.0209, 0.6996], ["O", 0.3183, 0.6646, 0.6836], ["O", 0.6288, 0.1697, 0.9001], ["N", 0.0444, 0.6173, 0.7934], ["O", 0.2993, 0.6599, 0.8137], ["O", 0.4955, 0.5967, 0.7995], ["O", 0.5442, 0.1548, 0.8366], ["Ti", 0.8385, 0.493, 0.6997], ["O", 0.5067, 0.6271, 0.9086], ["O", 0.7675, 0.0305, 0.7924], ["Ti", 0.3847, 0.1311, 0.8554], ["Hf", 0.8291, 0.4925, 0.9326], ["Ti", 0.6453, 0.3697, 0.8228], ["O", 0.7622, 0.9092, 0.737], ["O", 0.6996, 0.2626, 0.7922], ["Ti", 0.0179, 0.0493, 0.8734], ["O", 0.7566, 0.754, 0.7936], ["N", 0.8619, 0.1762, 0.9549], ["O", 0.3733, 0.0523, 0.892], ["N", 0.0236, 0.6765, 0.9056], ["N", 0.1702, 0.7246, 0.8549], ["Ti", 0.0244, 0.3337, 0.7001], ["N", 0.7716, 0.1205, 0.8447], ["O", 0.3128, 0.6461, 0.9591], ["N", 0.6688, 0.7406, 0.8636], ["O", 0.9607, 0.8302, 0.7391], ["N", 0.3218, 0.8075, 0.9041], ["Ti", 0.3938, 0.2357, 0.7598], ["N", 0.0888, 0.4601, 0.8513], ["Ti", 0.0854, 0.767, 0.822], ["N", 0.1121, 0.2062, 0.8455], ["N", 0.9652, 0.3247, 0.79], ["O", 0.4504, 0.7421, 0.7572], ["O", 0.613, 0.9232, 0.9061], ["O", 0.5057, 0.0821, 0.681], ["O", 0.0309, 0.1148, 0.7848], ["Ti", 0.6566, 0.6503, 0.9331], ["O", 0.6717, 0.8174, 0.9599], ["Ti", 0.5682, 0.2016, 0.7125], ["Ti", 0.053, 0.7499, 0.757], ["Ti", 0.933, 0.1602, 0.8176], ["N", 0.508, 0.3824, 0.7874], ["O", 0.4929, 0.9992, 0.9561], ["N", 0.0074, 0.4945, 0.955], ["O", 0.4972, 0.3255, 0.7231], ["Ti", 0.4907, 0.9926, 0.9162], ["N", 1.0, 0.0025, 0.9564], ["O", 0.7587, 0.3235, 0.7327], ["Ti", 0.1849, 0.6556, 0.9326], ["Ti", 0.5413, 0.5316, 0.8721], ["O", 0.8504, 0.0158, 0.89], ["O", 0.9714, 0.1705, 0.7279], ["O", 0.8337, 0.6324, 0.6812], ["Ti", 0.1837, 0.3633, 0.8752], ["O", 0.674, 0.5241, 0.9075], ["O", 0.4857, 0.9403, 0.7914], ["O", 0.8974, 0.381, 0.9015], ["O", 0.5513, 0.9418, 0.7226], ["Ti", 0.0007, 0.8482, 0.9355], ["Ti", 0.6499, 0.0909, 0.8081], ["Hf", 0.8971, 0.9181, 0.7697], ["Ti", 0.587, 0.784, 0.7234], ["O", 0.2277, 0.4044, 0.7942], ["N", 0.4403, 0.0971, 0.748], ["O", 0.1709, 0.3342, 0.68], ["O", 0.2249, 0.7855, 0.7397], ["O", 0.3053, 0.1676, 0.9582], ["N", 0.2086, 0.5236, 0.9064], ["Ti", 0.7974, 0.7479, 0.8363], ["Ti", 0.1909, 0.8599, 0.8865], ["O", 0.6729, 0.849, 0.6835], ["O", 0.053, 0.2232, 0.9053], ["N", 0.368, 0.5028, 0.8545], ["N", 0.1169, 0.4439, 0.7335], ["O", 0.6534, 0.5422, 0.8364], ["O", 0.5048, 0.8365, 0.8452], ["Ti", 0.7602, 0.2531, 0.8723], ["O", 0.6818, 0.3475, 0.68], ["O", 0.9704, 0.9938, 0.6797], ["N", 0.1084, 0.9873, 0.9044], ["N", 0.7908, 0.4125, 0.8506], ["Ti", 0.1283, 0.0476, 0.8151], ["N", 0.1994, 0.9769, 0.8461], ["Ti", 0.1024, 0.3042, 0.7584], ["O", 0.8231, 0.8046, 0.918], ["Ti", 0.6279, 0.5717, 0.7757], ["O", 0.4637, 0.4885, 0.6802], ["O", 0.8308, 0.6532, 0.9587], ["O", 0.1379, 0.8126, 0.9569], ["Ti", 0.0016, 0.3298, 0.9349], ["O", 0.7666, 0.5092, 0.7855], ["Ti", 0.1711, 0.657, 0.7023], ["Ti", 0.3444, 0.3332, 0.6999], ["O", 0.8466, 0.1672, 0.6792], ["N", 0.0666, 0.8823, 0.7909], ["O", 0.1716, 0.3358, 0.9574], ["Ti", 0.8573, 0.4192, 0.7693], ["O", 0.2935, 0.189, 0.8009], ["N", 0.9189, 0.9527, 0.8364], ["O", 0.1546, 0.782, 0.6805], ["O", 0.5033, 0.5231, 0.9598], ["Hf", 0.8101, 0.9821, 0.9353], ["Ti", 0.1877, 0.1708, 0.9318], ["Ti", 0.1128, 0.4947, 0.8088], ["O", 0.3125, 0.1877, 0.6785], ["Hf", 0.3175, 0.6705, 0.8662], ["O", 0.9292, 0.6913, 0.8465], ["Ti", 0.3416, 0.4889, 0.9319], ["Ti", 0.6783, 0.9152, 0.8669], ["N", 0.3139, 0.3424, 0.907], ["Ti", 0.467, 0.7517, 0.7994], ["O", 0.9417, 0.5766, 0.7371], ["O", 0.2575, 0.2737, 0.7416], ["O", 0.6029, 0.6315, 0.7392], ["O", 0.4563, 0.3237, 0.8505], ["N", 0.9976, 0.4871, 0.6823]]}, "structure_after_r2scan": {"lattice_angstrom": [[9.567, 5.524, 0.0], [-9.567, 5.524, 0.0], [0.0, 0.0, 43.915]], "sites_fractional": [["Ga", 0.9988, 0.4998, 0.6383], ["Ga", 0.1625, 0.8288, 0.6394], ["Ga", 0.9963, 0.9997, 0.6383], ["Ga", 0.1671, 0.3336, 0.6376], ["Ga", 0.3301, 0.6667, 0.6401], ["Ga", 0.3302, 0.1665, 0.6377], ["Ga", 0.4978, 0.5017, 0.6399], ["Ga", 0.6631, 0.8347, 0.6407], ["Ga", 0.4967, 0.0084, 0.641], ["Ga", 0.6663, 0.3337, 0.6387], ["Ga", 0.8312, 0.664, 0.6402], ["Ga", 0.832, 0.1681, 0.6368], ["N", 0.1655, 0.6652, 0.6236], ["N", 0.3273, 0.998, 0.6247], ["N", 0.162, 0.1652, 0.6235], ["N", 0.3328, 0.5026, 0.6242], ["N", 0.4971, 0.8379, 0.6268], ["N", 0.4999, 0.3353, 0.6247], ["N", 0.6654, 0.669, 0.626], ["N", 0.828, 0.9982, 0.624], ["N", 0.6649, 0.1671, 0.624], ["N", 0.8323, 0.4997, 0.6236], ["N", 0.9969, 0.8323, 0.6254], ["N", 0.0001, 0.3336, 0.6236], ["Ga", 0.1668, 0.6664, 0.5798], ["Ga", 0.3325, 0.9992, 0.5801], ["Ga", 0.1658, 0.1664, 0.5794], ["Ga", 0.3335, 0.5009, 0.5799], ["Ga", 0.4996, 0.8343, 0.581], ["Ga", 0.5005, 0.3342, 0.5801], ["Ga", 0.6668, 0.6671, 0.5807], ["Ga", 0.8323, 0.9993, 0.5798], ["Ga", 0.666, 0.1666, 0.5797], ["Ga", 0.8334, 0.5, 0.5798], ["Ga", 0.9996, 0.8328, 0.5804], ["Ga", 0.0003, 0.3338, 0.5794], ["N", 0.0, 0.5, 0.5652], ["N", 0.1667, 0.8333, 0.5652], ["N", 0.0, 0.0, 0.5652], ["N", 0.1667, 0.3333, 0.5652], ["N", 0.3333, 0.6667, 0.5652], ["N", 0.3333, 0.1667, 0.5652], ["N", 0.5, 0.5, 0.5652], ["N", 0.6667, 0.8333, 0.5652], ["N", 0.5, 0.0, 0.5652], ["N", 0.6667, 0.3333, 0.5652], ["N", 0.8333, 0.6667, 0.5652], ["N", 0.8333, 0.1667, 0.5652], ["Ga", 0.0, 0.5, 0.5206], ["Ga", 0.1667, 0.8333, 0.5206], ["Ga", 0.0, 0.0, 0.5206], ["Ga", 0.1667, 0.3333, 0.5206], ["Ga", 0.3333, 0.6667, 0.5206], ["Ga", 0.3333, 0.1667, 0.5206], ["Ga", 0.5, 0.5, 0.5206], ["Ga", 0.6667, 0.8333, 0.5206], ["Ga", 0.5, 0.0, 0.5206], ["Ga", 0.6667, 0.3333, 0.5206], ["Ga", 0.8333, 0.6667, 0.5206], ["Ga", 0.8333, 0.1667, 0.5206], ["N", 0.1667, 0.6667, 0.506], ["N", 0.3333, 1.0, 0.506], ["N", 0.1667, 0.1667, 0.506], ["N", 0.3333, 0.5, 0.506], ["N", 0.5, 0.8333, 0.506], ["N", 0.5, 0.3333, 0.506], ["N", 0.6667, 0.6667, 0.506], ["N", 0.8333, 1.0, 0.506], ["N", 0.6667, 0.1667, 0.506], ["N", 0.8333, 0.5, 0.506], ["N", 0.0, 0.8333, 0.506], ["N", 1.0, 0.3333, 0.506], ["Ga", 0.1667, 0.6667, 0.4615], ["Ga", 0.3333, 1.0, 0.4615], ["Ga", 0.1667, 0.1667, 0.4615], ["Ga", 0.3333, 0.5, 0.4615], ["Ga", 0.5, 0.8333, 0.4615], ["Ga", 0.5, 0.3333, 0.4615], ["Ga", 0.6667, 0.6667, 0.4615], ["Ga", 0.8333, 1.0, 0.4615], ["Ga", 0.6667, 0.1667, 0.4615], ["Ga", 0.8333, 0.5, 0.4615], ["Ga", 0.0, 0.8333, 0.4615], ["Ga", 1.0, 0.3333, 0.4615], ["N", 0.0, 0.5, 0.4469], ["N", 0.1667, 0.8333, 0.4469], ["N", 0.0, 0.0, 0.4469], ["N", 0.1667, 0.3333, 0.4469], ["N", 0.3333, 0.6667, 0.4469], ["N", 0.3333, 0.1667, 0.4469], ["N", 0.5, 0.5, 0.4469], ["N", 0.6667, 0.8333, 0.4469], ["N", 0.5, 0.0, 0.4469], ["N", 0.6667, 0.3333, 0.4469], ["N", 0.8333, 0.6667, 0.4469], ["N", 0.8333, 0.1667, 0.4469], ["Ga", 0.0, 0.5, 0.4023], ["Ga", 0.1667, 0.8333, 0.4023], ["Ga", 0.0, 0.0, 0.4023], ["Ga", 0.1667, 0.3333, 0.4023], ["Ga", 0.3333, 0.6667, 0.4023], ["Ga", 0.3333, 0.1667, 0.4023], ["Ga", 0.5, 0.5, 0.4023], ["Ga", 0.6667, 0.8333, 0.4023], ["Ga", 0.5, 0.0, 0.4023], ["Ga", 0.6667, 0.3333, 0.4023], ["Ga", 0.8333, 0.6667, 0.4023], ["Ga", 0.8333, 0.1667, 0.4023], ["N", 0.1667, 0.6667, 0.3878], ["N", 0.3333, 1.0, 0.3878], ["N", 0.1667, 0.1667, 0.3878], ["N", 0.3333, 0.5, 0.3878], ["N", 0.5, 0.8333, 0.3878], ["N", 0.5, 0.3333, 0.3878], ["N", 0.6667, 0.6667, 0.3878], ["N", 0.8333, 1.0, 0.3878], ["N", 0.6667, 0.1667, 0.3878], ["N", 0.8333, 0.5, 0.3878], ["N", 0.0, 0.8333, 0.3878], ["N", 1.0, 0.3333, 0.3878], ["H", 0.3333, 1.0, 0.3645], ["H", 0.1667, 0.1667, 0.3645], ["H", 0.3333, 0.5, 0.3645], ["H", 0.5, 0.8333, 0.3645], ["H", 0.6667, 0.6667, 0.3645], ["H", 0.6667, 0.1667, 0.3645], ["H", 0.8333, 0.5, 0.3645], ["H", 0.0, 0.8333, 0.3645], ["H", 1.0, 0.3333, 0.3645], ["Ga", 0.0053, 0.5006, 0.9981], ["Ga", 0.167, 0.833, 0.9988], ["Ga", 0.0029, 0.002, 0.9996], ["Ga", 0.1696, 0.3333, 0.0006], ["Ga", 0.335, 0.666, 0.0009], ["Ga", 0.3346, 0.1666, 0.9999], ["Ga", 0.5032, 0.5003, 0.0014], ["Ga", 0.6673, 0.8298, 0.0018], ["Ga", 0.5025, 0.0004, 0.9986], ["Ga", 0.6712, 0.3338, 0.9992], ["Ga", 0.8369, 0.6641, 0.0013], ["Ga", 0.8377, 0.1701, 0.9979], ["N", 0.1687, 0.668, 0.0144], ["N", 0.3352, 0.9995, 0.0134], ["N", 0.1687, 0.1674, 0.015], ["N", 0.3357, 0.4995, 0.015], ["N", 0.5015, 0.8337, 0.0143], ["N", 0.503, 0.3325, 0.0139], ["N", 0.6706, 0.665, 0.0156], ["N", 0.8345, 0.0013, 0.0141], ["N", 0.6694, 0.166, 0.0135], ["N", 0.8389, 0.4993, 0.0148], ["N", 0.0016, 0.8343, 0.0145], ["N", 0.0035, 0.3343, 0.0143], ["Ga", 0.1661, 0.6666, 0.0587], ["Ga", 0.3335, 0.9996, 0.0584], ["Ga", 0.1667, 0.1668, 0.0592], ["Ga", 0.3332, 0.4997, 0.0593], ["Ga", 0.5, 0.8338, 0.059], ["Ga", 0.5006, 0.333, 0.0588], ["Ga", 0.6675, 0.6665, 0.0597], ["Ga", 0.8341, 0.0011, 0.0587], ["Ga", 0.6674, 0.1665, 0.0583], ["Ga", 0.8345, 0.4997, 0.0589], ["Ga", 0.0004, 0.8337, 0.0589], ["Ga", 0.0001, 0.3336, 0.0587], ["N", 0.0, 0.5, 0.0737], ["N", 0.1667, 0.8333, 0.0737], ["N", 0.0, 0.0, 0.0737], ["N", 0.1667, 0.3333, 0.0737], ["N", 0.3333, 0.6667, 0.0737], ["N", 0.3333, 0.1667, 0.0737], ["N", 0.5, 0.5, 0.0737], ["N", 0.6667, 0.8333, 0.0737], ["N", 0.5, 0.0, 0.0737], ["N", 0.6667, 0.3333, 0.0737], ["N", 0.8333, 0.6667, 0.0737], ["N", 0.8333, 0.1667, 0.0737], ["Ga", 0.0, 0.5, 0.1183], ["Ga", 0.1667, 0.8333, 0.1183], ["Ga", 0.0, 0.0, 0.1183], ["Ga", 0.1667, 0.3333, 0.1183], ["Ga", 0.3333, 0.6667, 0.1183], ["Ga", 0.3333, 0.1667, 0.1183], ["Ga", 0.5, 0.5, 0.1183], ["Ga", 0.6667, 0.8333, 0.1183], ["Ga", 0.5, 0.0, 0.1183], ["Ga", 0.6667, 0.3333, 0.1183], ["Ga", 0.8333, 0.6667, 0.1183], ["Ga", 0.8333, 0.1667, 0.1183], ["N", 0.1667, 0.6667, 0.1329], ["N", 0.3333, 1.0, 0.1329], ["N", 0.1667, 0.1667, 0.1329], ["N", 0.3333, 0.5, 0.1329], ["N", 0.5, 0.8333, 0.1329], ["N", 0.5, 0.3333, 0.1329], ["N", 0.6667, 0.6667, 0.1329], ["N", 0.8333, 1.0, 0.1329], ["N", 0.6667, 0.1667, 0.1329], ["N", 0.8333, 0.5, 0.1329], ["N", 0.0, 0.8333, 0.1329], ["N", 1.0, 0.3333, 0.1329], ["Ga", 0.1667, 0.6667, 0.1774], ["Ga", 0.3333, 1.0, 0.1774], ["Ga", 0.1667, 0.1667, 0.1774], ["Ga", 0.3333, 0.5, 0.1774], ["Ga", 0.5, 0.8333, 0.1774], ["Ga", 0.5, 0.3333, 0.1774], ["Ga", 0.6667, 0.6667, 0.1774], ["Ga", 0.8333, 1.0, 0.1774], ["Ga", 0.6667, 0.1667, 0.1774], ["Ga", 0.8333, 0.5, 0.1774], ["Ga", 0.0, 0.8333, 0.1774], ["Ga", 1.0, 0.3333, 0.1774], ["N", 0.0, 0.5, 0.192], ["N", 0.1667, 0.8333, 0.192], ["N", 0.0, 0.0, 0.192], ["N", 0.1667, 0.3333, 0.192], ["N", 0.3333, 0.6667, 0.192], ["N", 0.3333, 0.1667, 0.192], ["N", 0.5, 0.5, 0.192], ["N", 0.6667, 0.8333, 0.192], ["N", 0.5, 0.0, 0.192], ["N", 0.6667, 0.3333, 0.192], ["N", 0.8333, 0.6667, 0.192], ["N", 0.8333, 0.1667, 0.192], ["Ga", 0.0, 0.5, 0.2366], ["Ga", 0.1667, 0.8333, 0.2366], ["Ga", 0.0, 0.0, 0.2366], ["Ga", 0.1667, 0.3333, 0.2366], ["Ga", 0.3333, 0.6667, 0.2366], ["Ga", 0.3333, 0.1667, 0.2366], ["Ga", 0.5, 0.5, 0.2366], ["Ga", 0.6667, 0.8333, 0.2366], ["Ga", 0.5, 0.0, 0.2366], ["Ga", 0.6667, 0.3333, 0.2366], ["Ga", 0.8333, 0.6667, 0.2366], ["Ga", 0.8333, 0.1667, 0.2366], ["N", 0.1667, 0.6667, 0.2511], ["N", 0.3333, 1.0, 0.2511], ["N", 0.1667, 0.1667, 0.2511], ["N", 0.3333, 0.5, 0.2511], ["N", 0.5, 0.8333, 0.2511], ["N", 0.5, 0.3333, 0.2511], ["N", 0.6667, 0.6667, 0.2511], ["N", 0.8333, 1.0, 0.2511], ["N", 0.6667, 0.1667, 0.2511], ["N", 0.8333, 0.5, 0.2511], ["N", 0.0, 0.8333, 0.2511], ["N", 1.0, 0.3333, 0.2511], ["H", 0.3333, 1.0, 0.2744], ["H", 0.1667, 0.1667, 0.2744], ["H", 0.3333, 0.5, 0.2744], ["H", 0.5, 0.8333, 0.2744], ["H", 0.6667, 0.6667, 0.2744], ["H", 0.6667, 0.1667, 0.2744], ["H", 0.8333, 0.5, 0.2744], ["H", 0.0, 0.8333, 0.2744], ["H", 1.0, 0.3333, 0.2744], ["O", 0.7004, 0.3551, 0.9584], ["Ti", 0.4487, 0.9412, 0.748], ["Ti", 0.9992, 0.5658, 0.8687], ["Ti", 0.3833, 0.4043, 0.8144], ["Ti", 0.8455, 0.0246, 0.7005], ["O", 0.3137, 0.6661, 0.6826], ["O", 0.6391, 0.1716, 0.8991], ["N", 0.064, 0.6211, 0.7922], ["O", 0.315, 0.6719, 0.8111], ["O", 0.5099, 0.6076, 0.7978], ["O", 0.5679, 0.1622, 0.837], ["Ti", 0.8421, 0.4943, 0.7005], ["O", 0.5177, 0.6279, 0.9077], ["O", 0.7866, 0.0348, 0.792], ["Ti", 0.4116, 0.1408, 0.8577], ["Hf", 0.8352, 0.4919, 0.932], ["Ti", 0.6626, 0.3737, 0.8227], ["O", 0.7692, 0.8998, 0.736], ["O", 0.7178, 0.2685, 0.7915], ["Ti", 0.0292, 0.0623, 0.8749], ["O", 0.7784, 0.7665, 0.7934], ["N", 0.8689, 0.1786, 0.9544], ["O", 0.3833, 0.0575, 0.8947], ["N", 0.0344, 0.6815, 0.9044], ["N", 0.1867, 0.734, 0.855], ["Ti", 0.0243, 0.3365, 0.7007], ["N", 0.7889, 0.1247, 0.8442], ["O", 0.321, 0.6485, 0.9591], ["N", 0.6899, 0.7475, 0.8628], ["O", 0.9946, 0.8599, 0.7379], ["N", 0.3327, 0.8128, 0.904], ["Ti", 0.4012, 0.2439, 0.759], ["N", 0.1119, 0.4737, 0.8511], ["Ti", 0.107, 0.7694, 0.8195], ["N", 0.1298, 0.2171, 0.845], ["N", 0.9789, 0.3283, 0.7909], ["O", 0.4901, 0.7654, 0.7509], ["O", 0.6169, 0.9191, 0.9048], ["O", 0.4913, 0.0758, 0.6797], ["O", 0.0471, 0.1226, 0.7852], ["Ti", 0.6644, 0.6513, 0.9331], ["O", 0.6763, 0.8166, 0.9599], ["Ti", 0.5743, 0.1869, 0.7117], ["Ti", 0.074, 0.7682, 0.7549], ["Ti", 0.9507, 0.1696, 0.817], ["N", 0.5225, 0.3874, 0.7877], ["O", 0.5044, 0.0002, 0.9564], ["N", 0.0165, 0.4963, 0.9542], ["O", 0.5005, 0.3207, 0.7222], ["Ti", 0.5012, 0.9946, 0.9165], ["N", 0.0064, 0.0053, 0.956], ["O", 0.7784, 0.3429, 0.7334], ["Ti", 0.1965, 0.6574, 0.9319], ["Ti", 0.5647, 0.5417, 0.8706], ["O", 0.8579, 0.0208, 0.8911], ["O", 0.9728, 0.1715, 0.7289], ["O", 0.8243, 0.6261, 0.6812], ["Ti", 0.2, 0.3702, 0.8742], ["O", 0.6855, 0.5274, 0.9063], ["O", 0.5049, 0.947, 0.7897], ["O", 0.9092, 0.3843, 0.9008], ["O", 0.606, 0.0395, 0.7265], ["Ti", 0.0096, 0.8533, 0.9354], ["Ti", 0.6682, 0.0976, 0.8071], ["Hf", 0.9131, 0.9315, 0.7689], ["Ti", 0.603, 0.7516, 0.7228], ["O", 0.2436, 0.4145, 0.793], ["N", 0.4234, 0.0919, 0.7488], ["O", 0.1706, 0.3393, 0.6804], ["O", 0.244, 0.7955, 0.7384], ["O", 0.313, 0.1695, 0.9583], ["N", 0.2235, 0.5314, 0.9057], ["Ti", 0.8233, 0.7585, 0.8353], ["Ti", 0.2056, 0.8679, 0.886], ["O", 0.6662, 0.8527, 0.6839], ["O", 0.0651, 0.2303, 0.9039], ["N", 0.3863, 0.5075, 0.8539], ["N", 0.114, 0.4455, 0.7346], ["O", 0.6703, 0.5524, 0.8333], ["O", 0.5224, 0.837, 0.8426], ["Ti", 0.7725, 0.2552, 0.8717], ["O", 0.6904, 0.3375, 0.6806], ["O", 0.9622, 0.9962, 0.6798], ["N", 0.1162, 0.992, 0.9035], ["N", 0.8063, 0.4185, 0.8504], ["Ti", 0.1464, 0.0535, 0.8167], ["N", 0.2367, 0.9922, 0.8447], ["Ti", 0.1098, 0.3074, 0.7583], ["O", 0.8301, 0.8067, 0.9183], ["Ti", 0.65, 0.574, 0.7785], ["O", 0.4713, 0.5024, 0.6816], ["O", 0.8382, 0.6527, 0.9582], ["O", 0.1425, 0.8166, 0.9569], ["Ti", 0.0079, 0.3307, 0.9347], ["O", 0.7876, 0.516, 0.786], ["Ti", 0.1721, 0.6642, 0.7023], ["Ti", 0.3546, 0.3385, 0.7005], ["O", 0.8488, 0.1741, 0.6794], ["N", 0.0769, 0.8862, 0.7917], ["O", 0.1791, 0.3375, 0.957], ["Ti", 0.8796, 0.4296, 0.7687], ["O", 0.3007, 0.2015, 0.7997], ["N", 0.9422, 0.9606, 0.838], ["O", 0.1504, 0.7855, 0.6803], ["O", 0.5107, 0.5245, 0.9595], ["Hf", 0.8158, 0.9814, 0.9359], ["Ti", 0.199, 0.1775, 0.932], ["Ti", 0.1319, 0.5001, 0.8086], ["O", 0.3118, 0.1938, 0.678], ["Hf", 0.331, 0.6766, 0.8661], ["O", 0.9482, 0.6943, 0.8442], ["Ti", 0.3527, 0.4928, 0.9316], ["Ti", 0.6944, 0.9185, 0.8669], ["N", 0.3246, 0.3447, 0.9075], ["Ti", 0.4868, 0.7622, 0.8], ["O", 0.963, 0.5962, 0.7357], ["O", 0.2662, 0.2859, 0.7406], ["O", 0.6316, 0.6175, 0.7391], ["O", 0.4805, 0.3322, 0.8503], ["N", 0.9988, 0.4898, 0.6821]]}, "definitions": "The barrier for holes is the channel's valence edge less the insulator's, and that for electrons is the insulator's conduction edge less the channel's. By our own rule, the glass's valence edge passes over one filled level for every 20 anions, which in oxides usually puts it 0.2 to 0.7 eV under the highest, and with nitrogen can put it further. Its conduction edge passes over up to as many empty levels that are spread over fewer than ten atoms.", "run_times": ["r²SCAN and HSE06 on the channel's crystal (4 atoms): 11 s on 16 vCPUs (Intel Xeon).", "melt, quench and vibrations of the glass with PET-MAD, 6 runs (107 atoms): 2,542 to 2,657 s each on 4 vCPUs (AMD EPYC).", "r²SCAN relaxation of the glass in the DFT code, 5 runs (107 atoms): 123 to 407 s each on 16 vCPUs (AMD EPYC).", "levels of the glass in the DFT code, once with HSE06 and twice with dielectric-dependent PBE0, 5 runs (107 atoms): 309 to 614 s each on 16 vCPUs (AMD EPYC).", "r²SCAN relaxation of the glass in the DFT code, with no result: 246 s on 16 vCPUs (AMD EPYC).", "melt and quench of the insulator on the channel with PET-MAD, 10 runs (288 atoms): 973 to 1,714 s each on 16 vCPUs (AMD EPYC, Intel Xeon).", "r²SCAN relaxation of the stack in the DFT code, 10 runs (378 atoms): 378 to 1,213 s each on 16 vCPUs (AMD EPYC, Intel Xeon)."]}